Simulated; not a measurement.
{"formula": "BaAg2GeTe3S", "space_group": "P1", "property": "dielectric response", "method": {"name": "r²SCAN perturbation theory for the field, and r²SCAN+rVV10 finite displacements for the vibrations, at 0 K", "program": "dft", "known_error": "In our tests against measurements, in r²SCAN, electronic permittivities were typically 5% off (81 crystals)."}, "notes": ["The values leave out spin–orbit coupling.", "The remaining notes are on the crystal's structure and ground state.", "r²SCAN+rVV10 puts Cu's and Ag's filled d levels too high, so such a compound's gap is typically 0.6 to 1.1 eV too narrow, and can close."], "caution": "Some of these results are doubtful; see the notes after them.", "values": {"static_permittivity": null, "electronic_permittivity": null, "ionic_permittivity": null, "refractive_index": null, "principal_refractive_indices": null, "birefringence": null, "reflectance_below_the_gap": null, "electronic_polarisability_Å3_per_formula_unit": null, "static_permittivity_tensor": null, "electronic_permittivity_tensor": null, "born_charges_e": null, "infrared_active_frequencies_cm-1": null, "permittivity_that_each_adds": null, "other_optical_frequencies_cm-1": null, "highest_polar_longitudinal_frequency_cm-1": null}, "structure": {"cell": {"a": 6.524, "b": 7.013, "c": 6.829, "alpha": 114.2, "beta": 114.47, "gamma": 98.97}, "sites": [["Ag", "1a", 0, 0, 0], ["Ag", "1a", 0.2542, 0.241, 0.8432], ["Ba", "1a", 0.2477, 0.6668, 0.5414], ["Ge", "1a", 0.6744, 0.2162, 0.5119], ["Te", "1a", 0.6694, 0.2011, 0.1248], ["Te", "1a", 0.7518, 0.8579, 0.4951], ["Te", "1a", 1.0478, 0.5688, 0.9251], ["S", "1a", 0.3159, 0.2054, 0.4721]], "relaxed_in": "r²SCAN+rVV10", "starting_structure": "a calculated one from the Open Quantum Materials Database"}, "ground_state": {"method": "r²SCAN+rVV10", "program": "dft", "energy_above_hull_meV_per_atom": 49, "magnetic_order": "none"}, "notes_on_the_results": {"notes": ["The numbers that follow are only as calculated, and are too unsure to count as results. In r²SCAN+rVV10 the least direct gap is only 0.23 eV, under our limit of 0.3 eV, below which the response to a field may not be converged.", "Electronic permittivity ε∞, with the ions held: principal values of 8.04, 8.90 and 9.67, with a mean of 8.87. Well below the gap and above the vibrations, the mean gives a refractive index of 2.979, and the birefringence is 0.274. The least direct gap is only 0.23 eV in r²SCAN+rVV10, whose gaps are usually too narrow, so the electronic permittivity and the figures that grow with it may be too large. In our tests r²SCAN's ε∞ was 7% above measurement in GaAs, but 29% in Cu₂O, whose band edge has d states.", "Born charges in e, as means over directions, with their range over an element's sites: Ag +1.06 to +1.14, Ba +2.83, Ge +2.61, Te −1.85 to −1.72, S −2.32.", "Static permittivity, with the ions free and the cell held: principal values of 12.0, 14.5 and 15.9, with a mean of 14.1. Of the 5.25 that the ions add to the mean permittivity, 0.61 comes from the vibration at 32 cm⁻¹ (kinetic energy 59% Ag, 25% Te and 15% Ba), 0.60 from that at 82 cm⁻¹ (36% Te, 28% Ba and 25% Ag) and 0.60 from that at 62 cm⁻¹ (67% Ag, 17% Te and 11% Ba). The polar vibrations' mean frequency, weighted by what each adds and taken over inverse squares, is 58 cm⁻¹.", "Optical vibrations at Γ, without the longitudinal shift, run from 32 to 366 cm⁻¹, and number 21. The lowest optical vibration's kinetic energy is 59% Ag, 25% Te and 15% Ba, and the highest one's 73% S and 27% Ge. With the field that a long polar wave brings, the highest frequency in any direction is 380 cm⁻¹.", "The remaining notes are on the crystal's structure and ground state.", "The crystal's relaxation moved far from the starting structure."]}, "run_times": {"this_property": ["r²SCAN+rVV10 finite-difference Γ-point phonons with their ground state (8 atoms, 180 k-points): 9.3 min on 16 vCPUs (Intel Xeon).", "r²SCAN DFPT permittivity and Born charges with their ground state (8 atoms, 180 k-points, further k-points of its own for the field's response): 3.3 min on 16 vCPUs (AMD EPYC).", "Together these used 3.4 vCPU-hours."]}}